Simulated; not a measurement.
{"formula": "CsBrF4", "space_group": "Immm", "property": "electric field gradients and quadrupole couplings", "method": {"name": "r²SCAN", "program": "dft", "known_error": "In our tests on 74 crystals, 83 quadrupole couplings of various elements lay typically 10% from the measured ones, and within 25% four times in five, though small ones can be far off."}, "notes": ["The gradients are for atoms at rest. Vzz is the tensor's principal value of largest size. A coupling is the size of eQVzz/h, for the isotope's tabulated quadrupole moment Q (Stone, IAEA, INDC(NDS)-0833, 2021). A site's number counts its element's sites in the structure's order.", "The remaining notes are on the crystal's structure and ground state.", "The gap of a halide in r²SCAN is typically 25 to 35% too narrow, by our tests."], "values": {"sites": {"Cs": {"Vzz_1e21_V_per_m2": -3.71, "asymmetry": 0.32, "isotope": "133Cs", "quadrupole_coupling_size_MHz": 0.307, "highest_NQR_line_MHz": 0.065}, "Br1": {"Vzz_1e21_V_per_m2": -157, "asymmetry": 0.0, "Vzz_axis": "along a", "isotope": "79Br", "quadrupole_coupling_size_MHz": 1168, "highest_NQR_line_MHz": 584}, "Br2": {"Vzz_1e21_V_per_m2": -156, "asymmetry": 0.01, "Vzz_axis": "along a", "isotope": "79Br", "quadrupole_coupling_size_MHz": 1163, "highest_NQR_line_MHz": 582}, "F1": {"Vzz_1e21_V_per_m2": 20.2, "asymmetry": 0.25}, "F2": {"Vzz_1e21_V_per_m2": 19.7, "asymmetry": 0.17}, "F3": {"Vzz_1e21_V_per_m2": 20.2, "asymmetry": 0.15}}}, "structure": {"cell": {"a": 5.538, "b": 6.924, "c": 12.302}, "sites": [["Cs", "4i", 0, 0, 0.2164], ["Br", "2b", 0, 0.5, 0.5], ["Br", "2d", 0.5, 0, 0.5], ["F", "4g", 0, 0.2247, 0], ["F", "4j", 0.5, 0, 0.3436], ["F", "8l", 0, 0.308, 0.3881]], "relaxed_in": "r²SCAN", "starting_structure": "a calculated one from the Materials Project"}, "ground_state": {"method": "r²SCAN", "program": "dft", "energy_above_hull_meV_per_atom": 0, "magnetic_order": "none"}, "notes_on_the_results": {"notes": ["By Löwdin's projections, Br1's p orbital along the axis of Vzz holds 1.95 electrons, and the two across it 0.82 each on average; Br2's p orbital along the axis of Vzz holds 1.98 electrons, and the two across it 0.81 each on average. These counts move charge from anions to cations, so they compare only between sites with like neighbours, and to about 0.03 electron. In our tests such counts followed large changes of a gradient, but not always those of about 10%."]}, "run_times": {"this_property": ["r²SCAN single point with electric field gradients (12 atoms, 147 k-points): 9 s on 4 vCPUs (AMD EPYC).", "r²SCAN single point (12 atoms, 147 k-points): 11 s on 4 vCPUs (AMD EPYC).", "Together these used 80 vCPU-seconds."]}}